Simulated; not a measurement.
{"formula": "BaHfWN4", "space_group": "P2_1/m", "property": "band gap", "method": {"name": "HSE06, without phonons or spin–orbit coupling, but for the values that name the coupling", "program": "dft", "known_error": "In our tests on 150 semiconductors to which it gave 1 to 4 eV, HSE06 missed the measured gap by 0.3 eV on average, and was up to about 1 eV too narrow in ionic ones."}, "notes": ["HSE06's band edges were sought on its k-mesh, at points where the ground state's bands lie at or near their edges, and where its own levels pointed to a narrower gap. So a place that symmetry doesn't fix is usually taken from those bands, and is only rough.", "The change that spin–orbit coupling makes to the gap is from HSE06 made self-consistent with it.", "Coordinates of k are in the reciprocal axes of the conventional cell."], "values": {"band_gap_eV": 3.04, "gap_type": "indirect, but nearly direct", "valence_top_at": "near k = (0.36, 0, −0.15)", "conduction_bottom_at": "near k = (0.38, 0, 0.05)", "least_direct_gap_eV": 3.05, "least_direct_gap_at": "near k = (0.38, 0, 0.05)", "band_gap_with_spin_orbit_eV": 3.04, "least_direct_gap_with_spin_orbit_eV": 3.05}, "structure": {"cell": {"a": 5.732, "b": 5.887, "c": 7.403, "beta": 108.99}, "sites": [["Ba", "2e", 0.2188, 0.25, 0.4399], ["Hf", "2e", 0.3211, 0.25, 0.9681], ["W", "2e", 0.7738, 0.25, 0.8477], ["N", "2e", 0.0061, 0.25, 0.0779], ["N", "2e", 0.975, 0.25, 0.6949], ["N", "4f", 0.4579, 0.5124, 0.1746]], "relaxed_in": "r²SCAN", "starting_structure": "a calculated one from the Alexandria database"}, "ground_state": {"method": "r²SCAN", "program": "dft", "energy_above_hull_meV_per_atom": 72, "band_gap_eV": 2.39, "band_gap_with_spin_orbit_eV": 2.39, "magnetic_order": "none"}, "notes_on_the_results": {"notes": ["At their nearest, the two edges' k-points lie 0.19 Å⁻¹ apart."]}, "run_times": {"this_property": ["HSE06 single point with band energies, 2 runs (14 atoms): 13 s (3×3×3 k-mesh, bands at 3 k-points) and 22 s (40 k-points, bands at 5 k-points) on 16 vCPUs (AMD EPYC).", "HSE06+SOC single point with band energies (14 atoms, 3×3×3 k-mesh, bands at 3 k-points): 96 s on 16 vCPUs (AMD EPYC).", "Together these used 35 vCPU-minutes."]}}